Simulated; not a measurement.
{"material": "amorphous Sn₀.₆Si₀.₄O₂ on GaN", "family": "amorphous insulators on GaN and silicon carbide", "design": {"channel": "GaN", "host": "Sn", "guest": "Si", "share": 0.4, "nitrogen": 0}, "what": "one periodic stack of amorphous Sn₀.₆Si₀.₄O₂ and GaN(0001), with two interfaces", "formula": "Ga120Sn24H18N120O89Si16", "method": "Quenched from the melt with the learned potential PET-MAD, and partly relaxed in r²SCAN with the channel's inner planes held. The barriers use this stack's line-up, HSE06 edges for the channel, and dielectric-dependent PBE0 edges for the vibrating glass. The channel is two mirrored halves, whose backs are capped with hydrogen and face each other across a gap.", "check_against_measurements": {"summary": "Barriers for holes were compared with 18 photoemission values from three groups, mostly of simple oxides on GaN. A change of insulator within one group's values was 0.63 eV off, against 1.03 eV for predicting no change, but among the metal oxides alone it was hardly better than predicting no change. Barriers for electrons failed the same check (1.6 eV off, no better than no change), and oxynitrides, the interface's own dipole and the other properties are unchecked.", "properties": {"barrier for holes": {"bar": "missed, with an error in a change of 0.63 eV, where 0.5 was allowed and predicting no change gives 1.03", "least_change_taken_as_resolved": "0.65 eV"}}, "failed": {"barrier for electrons": "an error in a change of 1.63 eV, against a bar of 0.50 and 1.60 for predicting no change"}}, "known_limit": "Against 12 measured cases on GaN and SiC, ten of this method's conduction edges were within about 0.8 eV, as often high as low. MgO's was about 3 eV too low, and that of an oxide of Al and Ti 1.5 eV too high. So a change in the barrier for electrons between insulators was no better than predicting none.", "caveats": ["By our own rule, a cell is partly crystallised if its cations' strongest Bragg peak is over half a perfect crystal's. Glassy ones have 0.15 to 0.4 of it, and some lie between.", "The hybrid's gaps of these glasses can miss those of real films by about 2 eV either way. Silica's is 9.9 eV against a measured 8.9 (Afanas'ev and Stesmans, 2000), and MgO's barriers on GaN are 2.3 eV for holes and 0.1 for electrons, against a measured 1.2 and 2.8 (Supardan and colleagues, 2019)."], "quench_ps": 13.8, "partly_crystallised": false, "strongest_bragg_peak_of_the_cations": 0.336, "barriers_ev": {"electrons": -0.256, "holes": 1.887}, "r2scan_gap_at_one_k_point_ev": 2.118, "largest_force_left_ev_angstrom": 0.064, "structure_from_learned_potential": {"lattice_angstrom": [[9.567, 5.524, 0.0], [-9.567, 5.524, 0.0], [0.0, 0.0, 47.642]], "sites_fractional": [["Ga", 0.0028, 0.5032, 0.5883], ["Ga", 0.1662, 0.8325, 0.5873], ["Ga", 0.9962, 0.9979, 0.5888], ["Ga", 0.1638, 0.3308, 0.5906], ["Ga", 0.3338, 0.673, 0.5905], ["Ga", 0.3287, 0.17, 0.5895], ["Ga", 0.5038, 0.502, 0.5889], ["Ga", 0.6649, 0.8379, 0.5894], ["Ga", 0.4989, 0.0092, 0.5909], ["Ga", 0.669, 0.3369, 0.5877], ["Ga", 0.8333, 0.6696, 0.588], ["Ga", 0.8334, 0.1693, 0.5864], ["N", 0.1691, 0.6668, 0.5748], ["N", 0.3306, 0.0031, 0.5761], ["N", 0.1614, 0.1657, 0.5749], ["N", 0.3346, 0.5039, 0.578], ["N", 0.4969, 0.8397, 0.5766], ["N", 0.4994, 0.3331, 0.5751], ["N", 0.668, 0.6719, 0.5752], ["N", 0.8311, 0.0, 0.5749], ["N", 0.6631, 0.1689, 0.5747], ["N", 0.8371, 0.5042, 0.5748], ["N", 0.9998, 0.8324, 0.5747], ["N", 0.0037, 0.3382, 0.575], ["Ga", 0.1673, 0.6664, 0.5342], ["Ga", 0.3336, 0.001, 0.535], ["Ga", 0.1658, 0.1664, 0.5347], ["Ga", 0.3332, 0.5005, 0.5356], ["Ga", 0.4994, 0.8344, 0.5353], ["Ga", 0.4996, 0.3329, 0.5345], ["Ga", 0.667, 0.6676, 0.5345], ["Ga", 0.8332, 0.9994, 0.5344], ["Ga", 0.6653, 0.1665, 0.5342], ["Ga", 0.8342, 0.5007, 0.5342], ["Ga", 0.9998, 0.8333, 0.5342], ["Ga", 0.0013, 0.3342, 0.5344], ["N", 0.0, 0.5, 0.521], ["N", 0.1667, 0.8333, 0.521], ["N", 0.0, 0.0, 0.521], ["N", 0.1667, 0.3333, 0.521], ["N", 0.3333, 0.6667, 0.521], ["N", 0.3333, 0.1667, 0.521], ["N", 0.5, 0.5, 0.521], ["N", 0.6667, 0.8333, 0.521], ["N", 0.5, 0.0, 0.521], ["N", 0.6667, 0.3333, 0.521], ["N", 0.8333, 0.6667, 0.521], ["N", 0.8333, 0.1667, 0.521], ["Ga", 0.0, 0.5, 0.4799], ["Ga", 0.1667, 0.8333, 0.4799], ["Ga", 0.0, 0.0, 0.4799], ["Ga", 0.1667, 0.3333, 0.4799], ["Ga", 0.3333, 0.6667, 0.4799], ["Ga", 0.3333, 0.1667, 0.4799], ["Ga", 0.5, 0.5, 0.4799], ["Ga", 0.6667, 0.8333, 0.4799], ["Ga", 0.5, 0.0, 0.4799], ["Ga", 0.6667, 0.3333, 0.4799], ["Ga", 0.8333, 0.6667, 0.4799], ["Ga", 0.8333, 0.1667, 0.4799], ["N", 0.1667, 0.6667, 0.4665], ["N", 0.3333, 1.0, 0.4665], ["N", 0.1667, 0.1667, 0.4665], ["N", 0.3333, 0.5, 0.4665], ["N", 0.5, 0.8333, 0.4665], ["N", 0.5, 0.3333, 0.4665], ["N", 0.6667, 0.6667, 0.4665], ["N", 0.8333, 1.0, 0.4665], ["N", 0.6667, 0.1667, 0.4665], ["N", 0.8333, 0.5, 0.4665], ["N", 0.0, 0.8333, 0.4665], ["N", 1.0, 0.3333, 0.4665], ["Ga", 0.1667, 0.6667, 0.4254], ["Ga", 0.3333, 1.0, 0.4254], ["Ga", 0.1667, 0.1667, 0.4254], ["Ga", 0.3333, 0.5, 0.4254], ["Ga", 0.5, 0.8333, 0.4254], ["Ga", 0.5, 0.3333, 0.4254], ["Ga", 0.6667, 0.6667, 0.4254], ["Ga", 0.8333, 1.0, 0.4254], ["Ga", 0.6667, 0.1667, 0.4254], ["Ga", 0.8333, 0.5, 0.4254], ["Ga", 0.0, 0.8333, 0.4254], ["Ga", 1.0, 0.3333, 0.4254], ["N", 0.0, 0.5, 0.4119], ["N", 0.1667, 0.8333, 0.4119], ["N", 0.0, 0.0, 0.4119], ["N", 0.1667, 0.3333, 0.4119], ["N", 0.3333, 0.6667, 0.4119], ["N", 0.3333, 0.1667, 0.4119], ["N", 0.5, 0.5, 0.4119], ["N", 0.6667, 0.8333, 0.4119], ["N", 0.5, 0.0, 0.4119], ["N", 0.6667, 0.3333, 0.4119], ["N", 0.8333, 0.6667, 0.4119], ["N", 0.8333, 0.1667, 0.4119], ["Ga", 0.0, 0.5, 0.3709], ["Ga", 0.1667, 0.8333, 0.3709], ["Ga", 0.0, 0.0, 0.3709], ["Ga", 0.1667, 0.3333, 0.3709], ["Ga", 0.3333, 0.6667, 0.3709], ["Ga", 0.3333, 0.1667, 0.3709], ["Ga", 0.5, 0.5, 0.3709], ["Ga", 0.6667, 0.8333, 0.3709], ["Ga", 0.5, 0.0, 0.3709], ["Ga", 0.6667, 0.3333, 0.3709], ["Ga", 0.8333, 0.6667, 0.3709], ["Ga", 0.8333, 0.1667, 0.3709], ["N", 0.1667, 0.6667, 0.3574], ["N", 0.3333, 1.0, 0.3574], ["N", 0.1667, 0.1667, 0.3574], ["N", 0.3333, 0.5, 0.3574], ["N", 0.5, 0.8333, 0.3574], ["N", 0.5, 0.3333, 0.3574], ["N", 0.6667, 0.6667, 0.3574], ["N", 0.8333, 1.0, 0.3574], ["N", 0.6667, 0.1667, 0.3574], ["N", 0.8333, 0.5, 0.3574], ["N", 0.0, 0.8333, 0.3574], ["N", 1.0, 0.3333, 0.3574], ["H", 0.3333, 1.0, 0.336], ["H", 0.1667, 0.1667, 0.336], ["H", 0.3333, 0.5, 0.336], ["H", 0.5, 0.8333, 0.336], ["H", 0.6667, 0.6667, 0.336], ["H", 0.6667, 0.1667, 0.336], ["H", 0.8333, 0.5, 0.336], ["H", 0.0, 0.8333, 0.336], ["H", 1.0, 0.3333, 0.336], ["Ga", 0.9877, 0.4922, 0.0026], ["Ga", 0.1714, 0.8335, 0.0006], ["Ga", 0.0063, 0.0041, 0.0015], ["Ga", 0.1635, 0.3413, 0.9985], ["Ga", 0.3335, 0.6657, 0.9984], ["Ga", 0.3287, 0.1626, 0.9975], ["Ga", 0.5047, 0.5036, 0.9979], ["Ga", 0.6708, 0.8367, 0.9999], ["Ga", 0.4999, 0.0022, 0.0005], ["Ga", 0.6905, 0.3435, 0.9996], ["Ga", 0.839, 0.6727, 0.0004], ["Ga", 0.8375, 0.168, 0.0006], ["N", 0.1645, 0.6601, 0.0127], ["N", 0.3338, 0.0018, 0.0142], ["N", 0.1701, 0.1768, 0.0129], ["N", 0.3371, 0.5026, 0.0124], ["N", 0.5009, 0.8332, 0.0129], ["N", 0.507, 0.3326, 0.009], ["N", 0.6692, 0.6701, 0.013], ["N", 0.8353, 0.9999, 0.0137], ["N", 0.6691, 0.1673, 0.0127], ["N", 0.8336, 0.5098, 0.0169], ["N", 0.0076, 0.8376, 0.0139], ["N", 0.9978, 0.3317, 0.0155], ["Ga", 0.1668, 0.6655, 0.0542], ["Ga", 0.3332, 0.0006, 0.0545], ["Ga", 0.1677, 0.169, 0.0539], ["Ga", 0.3337, 0.5004, 0.0536], ["Ga", 0.5001, 0.8328, 0.054], ["Ga", 0.501, 0.3331, 0.0526], ["Ga", 0.6669, 0.6668, 0.0539], ["Ga", 0.8333, 0.9998, 0.0546], ["Ga", 0.6671, 0.1669, 0.0541], ["Ga", 0.833, 0.5011, 0.0561], ["Ga", 0.001, 0.8333, 0.0546], ["Ga", 0.0003, 0.3327, 0.0552], ["N", 0.0, 0.5, 0.0679], ["N", 0.1667, 0.8333, 0.0679], ["N", 0.0, 0.0, 0.0679], ["N", 0.1667, 0.3333, 0.0679], ["N", 0.3333, 0.6667, 0.0679], ["N", 0.3333, 0.1667, 0.0679], ["N", 0.5, 0.5, 0.0679], ["N", 0.6667, 0.8333, 0.0679], ["N", 0.5, 0.0, 0.0679], ["N", 0.6667, 0.3333, 0.0679], ["N", 0.8333, 0.6667, 0.0679], ["N", 0.8333, 0.1667, 0.0679], ["Ga", 0.0, 0.5, 0.109], ["Ga", 0.1667, 0.8333, 0.109], ["Ga", 0.0, 0.0, 0.109], ["Ga", 0.1667, 0.3333, 0.109], ["Ga", 0.3333, 0.6667, 0.109], ["Ga", 0.3333, 0.1667, 0.109], ["Ga", 0.5, 0.5, 0.109], ["Ga", 0.6667, 0.8333, 0.109], ["Ga", 0.5, 0.0, 0.109], ["Ga", 0.6667, 0.3333, 0.109], ["Ga", 0.8333, 0.6667, 0.109], ["Ga", 0.8333, 0.1667, 0.109], ["N", 0.1667, 0.6667, 0.1225], ["N", 0.3333, 1.0, 0.1225], ["N", 0.1667, 0.1667, 0.1225], ["N", 0.3333, 0.5, 0.1225], ["N", 0.5, 0.8333, 0.1225], ["N", 0.5, 0.3333, 0.1225], ["N", 0.6667, 0.6667, 0.1225], ["N", 0.8333, 1.0, 0.1225], ["N", 0.6667, 0.1667, 0.1225], ["N", 0.8333, 0.5, 0.1225], ["N", 0.0, 0.8333, 0.1225], ["N", 1.0, 0.3333, 0.1225], ["Ga", 0.1667, 0.6667, 0.1635], ["Ga", 0.3333, 1.0, 0.1635], ["Ga", 0.1667, 0.1667, 0.1635], ["Ga", 0.3333, 0.5, 0.1635], ["Ga", 0.5, 0.8333, 0.1635], ["Ga", 0.5, 0.3333, 0.1635], ["Ga", 0.6667, 0.6667, 0.1635], ["Ga", 0.8333, 1.0, 0.1635], ["Ga", 0.6667, 0.1667, 0.1635], ["Ga", 0.8333, 0.5, 0.1635], ["Ga", 0.0, 0.8333, 0.1635], ["Ga", 1.0, 0.3333, 0.1635], ["N", 0.0, 0.5, 0.177], ["N", 0.1667, 0.8333, 0.177], ["N", 0.0, 0.0, 0.177], ["N", 0.1667, 0.3333, 0.177], ["N", 0.3333, 0.6667, 0.177], ["N", 0.3333, 0.1667, 0.177], ["N", 0.5, 0.5, 0.177], ["N", 0.6667, 0.8333, 0.177], ["N", 0.5, 0.0, 0.177], ["N", 0.6667, 0.3333, 0.177], ["N", 0.8333, 0.6667, 0.177], ["N", 0.8333, 0.1667, 0.177], ["Ga", 0.0, 0.5, 0.2181], ["Ga", 0.1667, 0.8333, 0.2181], ["Ga", 0.0, 0.0, 0.2181], ["Ga", 0.1667, 0.3333, 0.2181], ["Ga", 0.3333, 0.6667, 0.2181], ["Ga", 0.3333, 0.1667, 0.2181], ["Ga", 0.5, 0.5, 0.2181], ["Ga", 0.6667, 0.8333, 0.2181], ["Ga", 0.5, 0.0, 0.2181], ["Ga", 0.6667, 0.3333, 0.2181], ["Ga", 0.8333, 0.6667, 0.2181], ["Ga", 0.8333, 0.1667, 0.2181], ["N", 0.1667, 0.6667, 0.2315], ["N", 0.3333, 1.0, 0.2315], ["N", 0.1667, 0.1667, 0.2315], ["N", 0.3333, 0.5, 0.2315], ["N", 0.5, 0.8333, 0.2315], ["N", 0.5, 0.3333, 0.2315], ["N", 0.6667, 0.6667, 0.2315], ["N", 0.8333, 1.0, 0.2315], ["N", 0.6667, 0.1667, 0.2315], ["N", 0.8333, 0.5, 0.2315], ["N", 0.0, 0.8333, 0.2315], ["N", 1.0, 0.3333, 0.2315], ["H", 0.3333, 1.0, 0.2529], ["H", 0.1667, 0.1667, 0.2529], ["H", 0.3333, 0.5, 0.2529], ["H", 0.5, 0.8333, 0.2529], ["H", 0.6667, 0.6667, 0.2529], ["H", 0.6667, 0.1667, 0.2529], ["H", 0.8333, 0.5, 0.2529], ["H", 0.0, 0.8333, 0.2529], ["H", 1.0, 0.3333, 0.2529], ["O", 0.0245, 0.5086, 0.6285], ["O", 0.6009, 0.1292, 0.9049], ["O", 0.3129, 0.1888, 0.6268], ["Sn", 0.1985, 0.9599, 0.7684], ["O", 0.7533, 0.5689, 0.8512], ["O", 0.6943, 0.9323, 0.6843], ["O", 0.8954, 0.5965, 0.8065], ["O", 0.9013, 0.4191, 0.6863], ["Sn", 0.868, 0.0153, 0.9388], ["O", 0.0528, 0.4974, 0.7885], ["O", 0.8558, 0.6341, 0.9019], ["O", 0.4848, 0.9533, 0.6791], ["Si", 0.0913, 0.9228, 0.8506], ["O", 0.9894, 0.5692, 0.8621], ["Sn", 0.4876, 0.3419, 0.692], ["O", 0.1749, 0.7103, 0.8223], ["O", 0.5738, 0.3263, 0.7281], ["O", 0.5217, 0.7006, 0.8994], ["O", 0.9602, 0.2399, 0.7639], ["O", 0.0635, 0.208, 0.8645], ["O", 0.4846, 0.3285, 0.8027], ["O", 0.4322, 0.0019, 0.8499], ["O", 0.932, 0.2109, 0.6732], ["O", 0.6502, 0.2732, 0.83], ["O", 0.9959, 0.9833, 0.9632], ["Sn", 0.4258, 0.8842, 0.8118], ["O", 0.2424, 0.6753, 0.725], ["Sn", 0.983, 0.6887, 0.9351], ["O", 0.7735, 0.9587, 0.9033], ["O", 0.1738, 0.5564, 0.6744], ["O", 0.4998, 0.5237, 0.9599], ["Si", 0.9217, 0.3413, 0.7825], ["O", 0.073, 0.883, 0.9245], ["O", 0.3727, 0.7176, 0.9574], ["O", 0.6601, 0.4828, 0.6728], ["O", 0.3149, 0.7004, 0.6314], ["O", 0.1209, 0.1059, 0.6674], ["Sn", 0.4583, 0.4028, 0.7607], ["Si", 0.153, 0.6463, 0.6466], ["O", 0.4006, 0.4931, 0.8398], ["Si", 0.4756, 0.5999, 0.813], ["O", 0.3021, 0.4077, 0.8984], ["O", 0.2091, 0.085, 0.8461], ["Si", 0.5101, 0.0962, 0.6599], ["O", 0.3392, 0.0149, 0.8003], ["O", 0.0108, 0.8522, 0.8215], ["O", 0.7076, 0.3796, 0.6261], ["Sn", 0.3703, 0.5707, 0.8744], ["O", 0.3086, 0.9415, 0.7376], ["Si", 0.3529, 0.821, 0.7419], ["O", 0.1924, 0.8024, 0.9627], ["O", 0.1624, 0.8409, 0.8662], ["Sn", 0.2961, 0.4943, 0.6964], ["O", 0.939, 0.0864, 0.7188], ["Si", 0.7486, 0.2297, 0.8907], ["O", 0.6856, 0.8492, 0.9593], ["O", 0.9029, 0.6343, 0.7221], ["Sn", 0.9144, 0.2631, 0.7133], ["Sn", 0.8817, 0.0417, 0.8689], ["O", 0.6675, 0.2037, 0.6671], ["O", 0.758, 0.375, 0.8829], ["Sn", 0.2291, 0.2179, 0.8838], ["O", 0.4166, 0.1533, 0.6749], ["Sn", 0.0891, 0.1758, 0.7482], ["O", 0.6424, 0.6351, 0.8124], ["Sn", 0.0503, 0.5988, 0.7073], ["O", 0.8766, 0.2626, 0.8133], ["Si", 0.1467, 0.0396, 0.9374], ["O", 0.8254, 0.6478, 0.6288], ["O", 0.042, 0.9917, 0.7644], ["Sn", 0.6964, 0.4556, 0.8076], ["Si", 0.6107, 0.985, 0.7054], ["O", 0.1568, 0.3089, 0.6286], ["Si", 0.6797, 0.5031, 0.6395], ["O", 0.8642, 0.1624, 0.9619], ["O", 0.945, 0.4288, 0.7366], ["O", 0.708, 0.1338, 0.7195], ["O", 0.6414, 0.83, 0.6271], ["O", 0.261, 0.6632, 0.8705], ["Sn", 0.4078, 0.0464, 0.8914], ["O", 0.9656, 0.9489, 0.6256], ["O", 0.2633, 0.1051, 0.9622], ["Sn", 0.9171, 0.0228, 0.6775], ["O", 0.0467, 0.555, 0.9273], ["Si", 0.3463, 0.8533, 0.9481], ["O", 0.4332, 0.2354, 0.8706], ["O", 0.1337, 0.7826, 0.625], ["O", 0.2837, 0.216, 0.7577], ["O", 0.4275, 0.4481, 0.7202], ["O", 0.5481, 0.5027, 0.6256], ["Sn", 0.8535, 0.3168, 0.6498], ["Si", 0.8413, 0.5388, 0.8759], ["Sn", 0.514, 0.8022, 0.6565], ["O", 0.4114, 0.5283, 0.7829], ["O", 0.3314, 0.3579, 0.6704], ["O", 0.7652, 0.9136, 0.8388], ["O", 0.3706, 0.7971, 0.7746], ["Si", 0.0531, 0.6407, 0.7968], ["O", 0.6222, 0.0387, 0.8095], ["Si", 0.724, 0.1746, 0.8272], ["O", 0.4722, 0.9889, 0.9628], ["Sn", 0.811, 0.7647, 0.8351], ["O", 0.7618, 0.1527, 0.8606], ["O", 0.8213, 0.1733, 0.6232], ["Sn", 0.4201, 0.1688, 0.8309], ["Sn", 0.9976, 0.8168, 0.6487], ["O", 0.8972, 0.8374, 0.68], ["O", 0.3444, 0.874, 0.9148], ["O", 0.4765, 0.0273, 0.6288], ["O", 0.6684, 0.5153, 0.7676], ["Sn", 0.7714, 0.4561, 0.7402], ["O", 0.1372, 0.3507, 0.7194], ["O", 0.9602, 0.9021, 0.8698], ["Sn", 0.9736, 0.366, 0.9433], ["O", 0.1442, 0.4037, 0.9639], ["O", 0.776, 0.3503, 0.7762], ["Si", 0.2248, 0.2339, 0.6471], ["O", 0.0872, 0.7146, 0.671], ["O", 0.8435, 0.6571, 0.9631], ["Si", 0.1469, 0.6908, 0.8566], ["O", 0.5073, 0.8736, 0.7279], ["O", 0.4643, 0.7341, 0.8235], ["O", 0.2763, 0.1019, 0.9099], ["O", 0.8812, 0.2521, 0.9091], ["O", 0.0759, 0.1257, 0.9209], ["O", 0.4672, 0.6557, 0.6832], ["O", 0.8551, 0.3956, 0.9724], ["Sn", 0.525, 0.6842, 0.9396], ["O", 0.0998, 0.7531, 0.7722]]}, "structure_after_r2scan": {"lattice_angstrom": [[9.567, 5.524, 0.0], [-9.567, 5.524, 0.0], [0.0, 0.0, 47.642]], "sites_fractional": [["Ga", 0.0027, 0.5014, 0.5882], ["Ga", 0.1663, 0.8311, 0.5874], ["Ga", 0.9955, 0.9965, 0.5894], ["Ga", 0.1642, 0.3293, 0.5906], ["Ga", 0.3334, 0.671, 0.5902], ["Ga", 0.3289, 0.1689, 0.5894], ["Ga", 0.5042, 0.5006, 0.5889], ["Ga", 0.6643, 0.8356, 0.5892], ["Ga", 0.4986, 0.0069, 0.5911], ["Ga", 0.6688, 0.3353, 0.5875], ["Ga", 0.8331, 0.6676, 0.5877], ["Ga", 0.8332, 0.1675, 0.5862], ["N", 0.1688, 0.6655, 0.5749], ["N", 0.3311, 0.0017, 0.5764], ["N", 0.161, 0.1638, 0.5752], ["N", 0.3348, 0.5024, 0.578], ["N", 0.4967, 0.8382, 0.5767], ["N", 0.4996, 0.3319, 0.5751], ["N", 0.6681, 0.6703, 0.5752], ["N", 0.8312, 0.9983, 0.575], ["N", 0.6627, 0.1673, 0.5749], ["N", 0.8371, 0.5027, 0.5749], ["N", 0.9998, 0.8316, 0.575], ["N", 0.0038, 0.3368, 0.5751], ["Ga", 0.1672, 0.6663, 0.5341], ["Ga", 0.3337, 0.001, 0.535], ["Ga", 0.1657, 0.1662, 0.5347], ["Ga", 0.3332, 0.5003, 0.5356], ["Ga", 0.4994, 0.8344, 0.5352], ["Ga", 0.4996, 0.3328, 0.5345], ["Ga", 0.6669, 0.6674, 0.5344], ["Ga", 0.8333, 0.9992, 0.5344], ["Ga", 0.6651, 0.1662, 0.5343], ["Ga", 0.8342, 0.5005, 0.5341], ["Ga", 0.9999, 0.8334, 0.5343], ["Ga", 0.0015, 0.3341, 0.5344], ["N", 0.0, 0.5, 0.521], ["N", 0.1667, 0.8333, 0.521], ["N", 0.0, 0.0, 0.521], ["N", 0.1667, 0.3333, 0.521], ["N", 0.3333, 0.6667, 0.521], ["N", 0.3333, 0.1667, 0.521], ["N", 0.5, 0.5, 0.521], ["N", 0.6667, 0.8333, 0.521], ["N", 0.5, 0.0, 0.521], ["N", 0.6667, 0.3333, 0.521], ["N", 0.8333, 0.6667, 0.521], ["N", 0.8333, 0.1667, 0.521], ["Ga", 0.0, 0.5, 0.4799], ["Ga", 0.1667, 0.8333, 0.4799], ["Ga", 0.0, 0.0, 0.4799], ["Ga", 0.1667, 0.3333, 0.4799], ["Ga", 0.3333, 0.6667, 0.4799], ["Ga", 0.3333, 0.1667, 0.4799], ["Ga", 0.5, 0.5, 0.4799], ["Ga", 0.6667, 0.8333, 0.4799], ["Ga", 0.5, 0.0, 0.4799], ["Ga", 0.6667, 0.3333, 0.4799], ["Ga", 0.8333, 0.6667, 0.4799], ["Ga", 0.8333, 0.1667, 0.4799], ["N", 0.1667, 0.6667, 0.4665], ["N", 0.3333, 1.0, 0.4665], ["N", 0.1667, 0.1667, 0.4665], ["N", 0.3333, 0.5, 0.4665], ["N", 0.5, 0.8333, 0.4665], ["N", 0.5, 0.3333, 0.4665], ["N", 0.6667, 0.6667, 0.4665], ["N", 0.8333, 1.0, 0.4665], ["N", 0.6667, 0.1667, 0.4665], ["N", 0.8333, 0.5, 0.4665], ["N", 0.0, 0.8333, 0.4665], ["N", 1.0, 0.3333, 0.4665], ["Ga", 0.1667, 0.6667, 0.4254], ["Ga", 0.3333, 1.0, 0.4254], ["Ga", 0.1667, 0.1667, 0.4254], ["Ga", 0.3333, 0.5, 0.4254], ["Ga", 0.5, 0.8333, 0.4254], ["Ga", 0.5, 0.3333, 0.4254], ["Ga", 0.6667, 0.6667, 0.4254], ["Ga", 0.8333, 1.0, 0.4254], ["Ga", 0.6667, 0.1667, 0.4254], ["Ga", 0.8333, 0.5, 0.4254], ["Ga", 0.0, 0.8333, 0.4254], ["Ga", 1.0, 0.3333, 0.4254], ["N", 0.0, 0.5, 0.4119], ["N", 0.1667, 0.8333, 0.4119], ["N", 0.0, 0.0, 0.4119], ["N", 0.1667, 0.3333, 0.4119], ["N", 0.3333, 0.6667, 0.4119], ["N", 0.3333, 0.1667, 0.4119], ["N", 0.5, 0.5, 0.4119], ["N", 0.6667, 0.8333, 0.4119], ["N", 0.5, 0.0, 0.4119], ["N", 0.6667, 0.3333, 0.4119], ["N", 0.8333, 0.6667, 0.4119], ["N", 0.8333, 0.1667, 0.4119], ["Ga", 0.0, 0.5, 0.3709], ["Ga", 0.1667, 0.8333, 0.3709], ["Ga", 0.0, 0.0, 0.3709], ["Ga", 0.1667, 0.3333, 0.3709], ["Ga", 0.3333, 0.6667, 0.3709], ["Ga", 0.3333, 0.1667, 0.3709], ["Ga", 0.5, 0.5, 0.3709], ["Ga", 0.6667, 0.8333, 0.3709], ["Ga", 0.5, 0.0, 0.3709], ["Ga", 0.6667, 0.3333, 0.3709], ["Ga", 0.8333, 0.6667, 0.3709], ["Ga", 0.8333, 0.1667, 0.3709], ["N", 0.1667, 0.6667, 0.3574], ["N", 0.3333, 1.0, 0.3574], ["N", 0.1667, 0.1667, 0.3574], ["N", 0.3333, 0.5, 0.3574], ["N", 0.5, 0.8333, 0.3574], ["N", 0.5, 0.3333, 0.3574], ["N", 0.6667, 0.6667, 0.3574], ["N", 0.8333, 1.0, 0.3574], ["N", 0.6667, 0.1667, 0.3574], ["N", 0.8333, 0.5, 0.3574], ["N", 0.0, 0.8333, 0.3574], ["N", 1.0, 0.3333, 0.3574], ["H", 0.3333, 1.0, 0.336], ["H", 0.1667, 0.1667, 0.336], ["H", 0.3333, 0.5, 0.336], ["H", 0.5, 0.8333, 0.336], ["H", 0.6667, 0.6667, 0.336], ["H", 0.6667, 0.1667, 0.336], ["H", 0.8333, 0.5, 0.336], ["H", 0.0, 0.8333, 0.336], ["H", 1.0, 0.3333, 0.336], ["Ga", 0.9862, 0.4901, 0.0029], ["Ga", 0.1699, 0.8312, 0.0007], ["Ga", 0.005, 0.0015, 0.0016], ["Ga", 0.1624, 0.3395, 0.9985], ["Ga", 0.3325, 0.6642, 0.9988], ["Ga", 0.3264, 0.1596, 0.9974], ["Ga", 0.5031, 0.5015, 0.998], ["Ga", 0.6695, 0.8345, 1.0], ["Ga", 0.4984, 0.0001, 0.0004], ["Ga", 0.6879, 0.3412, 0.9997], ["Ga", 0.8374, 0.67, 0.0006], ["Ga", 0.8362, 0.1662, 0.0007], ["N", 0.1634, 0.6582, 0.0128], ["N", 0.3325, 0.9997, 0.0141], ["N", 0.1687, 0.1744, 0.0128], ["N", 0.3357, 0.5008, 0.0124], ["N", 0.5002, 0.8317, 0.0129], ["N", 0.5049, 0.3303, 0.0089], ["N", 0.6681, 0.668, 0.013], ["N", 0.8344, 0.9981, 0.0137], ["N", 0.6678, 0.1653, 0.0126], ["N", 0.8322, 0.5071, 0.017], ["N", 0.0063, 0.8354, 0.0139], ["N", 0.997, 0.3298, 0.0156], ["Ga", 0.1666, 0.6654, 0.0543], ["Ga", 0.333, 0.0004, 0.0545], ["Ga", 0.1675, 0.1687, 0.0539], ["Ga", 0.3334, 0.5001, 0.0537], ["Ga", 0.5001, 0.8328, 0.0541], ["Ga", 0.5006, 0.3327, 0.0527], ["Ga", 0.6669, 0.6667, 0.054], ["Ga", 0.8332, 0.9996, 0.0546], ["Ga", 0.6669, 0.1666, 0.0542], ["Ga", 0.8329, 0.501, 0.0563], ["Ga", 0.0008, 0.8331, 0.0547], ["Ga", 0.0002, 0.3325, 0.0554], ["N", 0.0, 0.5, 0.0679], ["N", 0.1667, 0.8333, 0.0679], ["N", 0.0, 0.0, 0.0679], ["N", 0.1667, 0.3333, 0.0679], ["N", 0.3333, 0.6667, 0.0679], ["N", 0.3333, 0.1667, 0.0679], ["N", 0.5, 0.5, 0.0679], ["N", 0.6667, 0.8333, 0.0679], ["N", 0.5, 0.0, 0.0679], ["N", 0.6667, 0.3333, 0.0679], ["N", 0.8333, 0.6667, 0.0679], ["N", 0.8333, 0.1667, 0.0679], ["Ga", 0.0, 0.5, 0.109], ["Ga", 0.1667, 0.8333, 0.109], ["Ga", 0.0, 0.0, 0.109], ["Ga", 0.1667, 0.3333, 0.109], ["Ga", 0.3333, 0.6667, 0.109], ["Ga", 0.3333, 0.1667, 0.109], ["Ga", 0.5, 0.5, 0.109], ["Ga", 0.6667, 0.8333, 0.109], ["Ga", 0.5, 0.0, 0.109], ["Ga", 0.6667, 0.3333, 0.109], ["Ga", 0.8333, 0.6667, 0.109], ["Ga", 0.8333, 0.1667, 0.109], ["N", 0.1667, 0.6667, 0.1225], ["N", 0.3333, 1.0, 0.1225], ["N", 0.1667, 0.1667, 0.1225], ["N", 0.3333, 0.5, 0.1225], ["N", 0.5, 0.8333, 0.1225], ["N", 0.5, 0.3333, 0.1225], ["N", 0.6667, 0.6667, 0.1225], ["N", 0.8333, 1.0, 0.1225], ["N", 0.6667, 0.1667, 0.1225], ["N", 0.8333, 0.5, 0.1225], ["N", 0.0, 0.8333, 0.1225], ["N", 1.0, 0.3333, 0.1225], ["Ga", 0.1667, 0.6667, 0.1635], ["Ga", 0.3333, 1.0, 0.1635], ["Ga", 0.1667, 0.1667, 0.1635], ["Ga", 0.3333, 0.5, 0.1635], ["Ga", 0.5, 0.8333, 0.1635], ["Ga", 0.5, 0.3333, 0.1635], ["Ga", 0.6667, 0.6667, 0.1635], ["Ga", 0.8333, 1.0, 0.1635], ["Ga", 0.6667, 0.1667, 0.1635], ["Ga", 0.8333, 0.5, 0.1635], ["Ga", 0.0, 0.8333, 0.1635], ["Ga", 1.0, 0.3333, 0.1635], ["N", 0.0, 0.5, 0.177], ["N", 0.1667, 0.8333, 0.177], ["N", 0.0, 0.0, 0.177], ["N", 0.1667, 0.3333, 0.177], ["N", 0.3333, 0.6667, 0.177], ["N", 0.3333, 0.1667, 0.177], ["N", 0.5, 0.5, 0.177], ["N", 0.6667, 0.8333, 0.177], ["N", 0.5, 0.0, 0.177], ["N", 0.6667, 0.3333, 0.177], ["N", 0.8333, 0.6667, 0.177], ["N", 0.8333, 0.1667, 0.177], ["Ga", 0.0, 0.5, 0.2181], ["Ga", 0.1667, 0.8333, 0.2181], ["Ga", 0.0, 0.0, 0.2181], ["Ga", 0.1667, 0.3333, 0.2181], ["Ga", 0.3333, 0.6667, 0.2181], ["Ga", 0.3333, 0.1667, 0.2181], ["Ga", 0.5, 0.5, 0.2181], ["Ga", 0.6667, 0.8333, 0.2181], ["Ga", 0.5, 0.0, 0.2181], ["Ga", 0.6667, 0.3333, 0.2181], ["Ga", 0.8333, 0.6667, 0.2181], ["Ga", 0.8333, 0.1667, 0.2181], ["N", 0.1667, 0.6667, 0.2315], ["N", 0.3333, 1.0, 0.2315], ["N", 0.1667, 0.1667, 0.2315], ["N", 0.3333, 0.5, 0.2315], ["N", 0.5, 0.8333, 0.2315], ["N", 0.5, 0.3333, 0.2315], ["N", 0.6667, 0.6667, 0.2315], ["N", 0.8333, 1.0, 0.2315], ["N", 0.6667, 0.1667, 0.2315], ["N", 0.8333, 0.5, 0.2315], ["N", 0.0, 0.8333, 0.2315], ["N", 1.0, 0.3333, 0.2315], ["H", 0.3333, 1.0, 0.2529], ["H", 0.1667, 0.1667, 0.2529], ["H", 0.3333, 0.5, 0.2529], ["H", 0.5, 0.8333, 0.2529], ["H", 0.6667, 0.6667, 0.2529], ["H", 0.6667, 0.1667, 0.2529], ["H", 0.8333, 0.5, 0.2529], ["H", 0.0, 0.8333, 0.2529], ["H", 1.0, 0.3333, 0.2529], ["O", 0.0242, 0.5051, 0.6285], ["O", 0.5971, 0.1183, 0.9045], ["O", 0.3149, 0.184, 0.6269], ["Sn", 0.1939, 0.9379, 0.768], ["O", 0.7496, 0.5568, 0.8514], ["O", 0.6966, 0.9274, 0.6837], ["O", 0.8963, 0.5767, 0.8078], ["O", 0.9014, 0.4125, 0.6864], ["Sn", 0.8666, 0.0114, 0.9391], ["O", 0.0544, 0.4796, 0.7894], ["O", 0.8492, 0.6208, 0.9024], ["O", 0.4865, 0.9495, 0.6803], ["Si", 0.0885, 0.9106, 0.8498], ["O", 0.9867, 0.5596, 0.8628], ["Sn", 0.4926, 0.3397, 0.6916], ["O", 0.1743, 0.6959, 0.8227], ["O", 0.5772, 0.3194, 0.7275], ["O", 0.5199, 0.6908, 0.8992], ["O", 0.966, 0.2269, 0.7642], ["O", 0.0582, 0.1933, 0.8641], ["O", 0.4852, 0.3148, 0.8021], ["O", 0.4286, 0.9887, 0.8497], ["O", 0.9324, 0.2049, 0.6724], ["O", 0.6477, 0.2563, 0.8295], ["O", 0.9948, 0.9795, 0.9632], ["Sn", 0.4224, 0.8693, 0.8121], ["O", 0.2483, 0.6625, 0.7248], ["Sn", 0.9796, 0.6819, 0.9351], ["O", 0.771, 0.9472, 0.9038], ["O", 0.1738, 0.5486, 0.6742], ["O", 0.4976, 0.521, 0.9599], ["Si", 0.9234, 0.3243, 0.7828], ["O", 0.0688, 0.8758, 0.9243], ["O", 0.3704, 0.7134, 0.9575], ["O", 0.6645, 0.4816, 0.6728], ["O", 0.3144, 0.6965, 0.6314], ["O", 0.1262, 0.1076, 0.6681], ["Sn", 0.4624, 0.3957, 0.76], ["Si", 0.1536, 0.6407, 0.6465], ["O", 0.405, 0.4801, 0.8399], ["Si", 0.4761, 0.5872, 0.8129], ["O", 0.2979, 0.3977, 0.897], ["O", 0.2052, 0.0727, 0.8447], ["Si", 0.5109, 0.0903, 0.6606], ["O", 0.3352, 0.9987, 0.8], ["O", 0.0054, 0.8378, 0.8209], ["O", 0.7087, 0.3757, 0.6262], ["Sn", 0.3719, 0.5625, 0.8734], ["O", 0.306, 0.9237, 0.7375], ["Si", 0.3573, 0.8084, 0.7418], ["O", 0.1894, 0.7979, 0.9628], ["O", 0.1607, 0.8304, 0.8656], ["Sn", 0.3001, 0.4912, 0.6962], ["O", 0.9433, 0.078, 0.7177], ["Si", 0.7455, 0.2187, 0.8905], ["O", 0.6841, 0.8454, 0.9593], ["O", 0.9089, 0.6259, 0.7229], ["Sn", 0.9184, 0.2544, 0.7125], ["Sn", 0.8777, 0.0265, 0.8692], ["O", 0.6683, 0.1994, 0.6676], ["O", 0.754, 0.363, 0.8824], ["Sn", 0.2247, 0.207, 0.8835], ["O", 0.4184, 0.1494, 0.6753], ["Sn", 0.0939, 0.1664, 0.7467], ["O", 0.6427, 0.6259, 0.8115], ["Sn", 0.0544, 0.5896, 0.7069], ["O", 0.8739, 0.2438, 0.8133], ["Si", 0.1435, 0.0326, 0.9375], ["O", 0.8268, 0.6448, 0.6287], ["O", 0.0469, 0.9821, 0.7633], ["Sn", 0.6974, 0.437, 0.8068], ["Si", 0.6147, 0.9785, 0.7055], ["O", 0.1612, 0.3073, 0.6286], ["Si", 0.6815, 0.5, 0.6394], ["O", 0.8612, 0.1578, 0.9619], ["O", 0.9504, 0.4186, 0.7364], ["O", 0.7131, 0.1271, 0.7198], ["O", 0.6418, 0.8223, 0.627], ["O", 0.257, 0.65, 0.8715], ["Sn", 0.4041, 0.0369, 0.8911], ["O", 0.966, 0.9472, 0.6267], ["O", 0.2615, 0.0996, 0.9619], ["Sn", 0.9202, 0.0179, 0.6759], ["O", 0.0436, 0.549, 0.9271], ["Si", 0.3432, 0.8483, 0.9482], ["O", 0.429, 0.2226, 0.8697], ["O", 0.1348, 0.78, 0.6252], ["O", 0.2874, 0.212, 0.7566], ["O", 0.4353, 0.4484, 0.72], ["O", 0.5494, 0.4984, 0.6255], ["Sn", 0.8528, 0.3124, 0.6497], ["Si", 0.8373, 0.5276, 0.8762], ["Sn", 0.5145, 0.8015, 0.6559], ["O", 0.4119, 0.5159, 0.7829], ["O", 0.337, 0.3565, 0.6702], ["O", 0.7593, 0.8967, 0.8396], ["O", 0.3723, 0.7839, 0.7747], ["Si", 0.0526, 0.6217, 0.7973], ["O", 0.6197, 0.0206, 0.8099], ["Si", 0.7214, 0.158, 0.8272], ["O", 0.469, 0.9843, 0.9627], ["Sn", 0.8074, 0.7502, 0.8351], ["O", 0.7592, 0.1394, 0.8608], ["O", 0.823, 0.1697, 0.6231], ["Sn", 0.416, 0.1544, 0.8302], ["Sn", 0.9978, 0.8102, 0.6486], ["O", 0.9037, 0.834, 0.6806], ["O", 0.3414, 0.8666, 0.9148], ["O", 0.4797, 0.0164, 0.6298], ["O", 0.6727, 0.5022, 0.7676], ["Sn", 0.7759, 0.4442, 0.7397], ["O", 0.141, 0.3426, 0.7186], ["O", 0.9588, 0.8899, 0.8695], ["Sn", 0.9713, 0.361, 0.9433], ["O", 0.1414, 0.395, 0.9633], ["O", 0.7796, 0.3369, 0.7758], ["Si", 0.2291, 0.2323, 0.6471], ["O", 0.0889, 0.7084, 0.6712], ["O", 0.8416, 0.6518, 0.9633], ["Si", 0.1445, 0.6788, 0.8571], ["O", 0.513, 0.8667, 0.7284], ["O", 0.4574, 0.7168, 0.8245], ["O", 0.2731, 0.0931, 0.9096], ["O", 0.8776, 0.2435, 0.9093], ["O", 0.0738, 0.1193, 0.9207], ["O", 0.4676, 0.6547, 0.6826], ["O", 0.8551, 0.3922, 0.9725], ["Sn", 0.5226, 0.681, 0.9396], ["O", 0.096, 0.7328, 0.7726]]}, "definitions": "The barrier for holes is the channel's valence edge less the insulator's, and that for electrons is the insulator's conduction edge less the channel's. By our own rule, the glass's valence edge passes over one filled level for every 20 anions, which in oxides usually puts it 0.2 to 0.7 eV under the highest, and with nitrogen can put it further. Its conduction edge passes over up to as many empty levels that are spread over fewer than ten atoms.", "run_times": ["r²SCAN and HSE06 on the channel's crystal (4 atoms): 11 s on 16 vCPUs (Intel Xeon).", "melt, quench and vibrations of the glass with PET-MAD, 6 runs (111 atoms): 2,092 to 2,720 s each on 4 vCPUs (AMD EPYC).", "r²SCAN relaxation of the glass in the DFT code, 6 runs (111 atoms): 182 to 500 s each on 16 vCPUs (AMD EPYC, Intel Xeon).", "levels of the glass in the DFT code, once with HSE06 and twice with dielectric-dependent PBE0, 6 runs (111 atoms): 338 to 710 s each on 16 vCPUs (AMD EPYC, Intel Xeon).", "melt and quench of the insulator on the channel with PET-MAD, 10 runs (297 atoms): 666 to 2,923 s each on 16 vCPUs (AMD EPYC, Intel Xeon).", "r²SCAN relaxation of the stack in the DFT code, 10 runs (387 atoms): 395 to 970 s each on 16 vCPUs (AMD EPYC, Intel Xeon)."]}